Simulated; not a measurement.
{"material": "R-3m Bi(01-12) on I-4 Ni₃P(101)", "family": "joints between two conductors", "design": {"substrate": "Ni3P", "film": "Bi", "fit": 1}, "method": "One abrupt interface between two stoichiometric slabs in vacuum, at 0 K, with the film strained to the substrate. Indices are on the axes of each space group's standard setting. Each crystal was relaxed beforehand in r²SCAN+rVV10 in VASP. The learned potential PET-MAD ranked its faces and endings, and with D3 chose the arrangement, and but for magnetic metals and some other magnets set the film's thinning and inner displacements and each slab's far face, which DFT holds as they are. r²SCAN+rVV10 in our DFT code (PAW, 480 eV, dipole correction) relaxed up to 6 Å on each side of the interface, and the same atoms of each slab alone, for up to three pairs of endings. The values are those of the pair with the highest work of separation less the cost of its two cuts, which is the potential's less what the bare slabs gain in DFT.", "check_against_measurements": {"summary": "The works were compared with published values for 30 pairs. The 6 pairs of solid elements, whose values rest on estimated surface energies, were 0.27 J/m² off (root mean square), but the 24 of a metal on a carbide, nitride or boride, mostly measured as liquid drops and then raised by 28% (the median by which the solid metals' calculated surface energies exceed their liquids' measured surface tensions), were 1.3 J/m² too high on average, and their differences hardly beat predicting none (1.15 against 1.26 J/m²). The work functions of 41 faces, nearly all of elements, were 0.31 eV off, and 0.11 eV too low on average. Works between other compounds, and the distance, are unchecked. About a fifth of the library was added after this comparison: most of its magnets, ordered alloys and semimetals, every crystal of over 24 atoms, and those with Pr, Nd or a noble gas.", "properties": {"work of separation": {"bar": "missed, with an error in a change of 1.18 J/m², against a bar of 0.45 and 1.44 for predicting no change", "least_change_taken_as_resolved": "1.45 J/m²"}, "contact potential": {"bar": "missed, with an error in a change of 0.41 eV, against a bar of 0.30 and 0.82 for predicting no change", "least_change_taken_as_resolved": "0.45 eV"}}}, "warnings": ["So thin a slab of Bi(01-12) tends to pair its four planes into two bilayers, and then lacks the bulk's interior.", "Nothing tests how far the two crystals would react in time, or whether this interface could be grown. Other faces, endings or oxygen contents can give very different values."], "caution": "Some of these results are doubtful; see the notes after them.", "substrate": {"formula": "Ni3P", "space_group": "I-4", "lattice_lengths_A": [8.844, 8.844, 4.317], "face": "(101)", "cells_in_the_ending": 1, "outer_planes_before_relaxing": "NiP, Ni₃ at 0.7 Å, Ni₂ at 1.2 Å, P at 1.7 Å", "on_the_relaxed_bare_face": "each element's outermost atom lies at a depth of 0.0 Å for P and 0.4 Å for Ni", "bare_work_function_eV": 5.02}, "film": {"formula": "Bi", "space_group": "R-3m", "lattice_lengths_A": [4.524, 4.524, 12.052], "face": "(01-12)", "cells_in_the_ending": 1, "outer_planes_before_relaxing": "Bi₂, Bi₂ at 3.4 Å", "note": "The lattice lengths are the unstrained crystal's, and the bare levels the strained film's.", "bare_work_function_eV": 4.05}, "fit": "2 cells of Bi(01-12) on 1 of Ni₃P(101), with [20-2-1] along [1-1-1], in 43.5 Å² and 64 atoms; the film is strained by +2.7% and −2.2% in the plane and −0.1% along its normal", "values": {"work_of_separation_J_per_m2": 1.81, "shortest_distance_across_A": 2.65, "contact_potential_eV": -0.97}, "standard_errors": {}, "definitions": {"work_of_separation_J_per_m2": "The energy to part the interface into two relaxed slabs, with the film still strained.", "shortest_distance_across_A": "The shortest distance between an atom of the substrate and one of the film.", "contact_potential_eV": "The film's work function less the substrate's, on the bare faces that join."}, "search": ["the learned potential PET-MAD, with D3's dispersion, relaxed 48 placings of 3 pairs of endings, and has a work of separation of 1.80 J/m² for this one", "Ni₃P ends, before relaxing and in one cell of its face, in NiP, Ni₃ at 0.7 Å, Ni₂ at 1.2 Å, P at 1.7 Å", "Bi ends, before relaxing and in one cell of its face, in Bi₂, Bi₂ at 3.4 Å"], "other_endings": ["in the same DFT with Ni₃P ending in Ni₃, P at 0.3 Å, NiP at 0.7 Å, Ni₂ at 1.2 Å, which ranks 0.12 J/m² behind: contact potential −0.83 eV and work of separation 1.80 J/m², with a bare work function of 4.88 eV for Ni₃P and Bi–Ni nearest across (its joined cell's furthest atom, of Bi, moved 2.39 Å; less sure, for a rearranged joined cell)", "in the same DFT with Ni₃P ending in Ni₂, P at 0.6 Å, Ni₃ at 1.2 Å, P at 1.4 Å (the cut goes through a plane of Ni₃, and leaves it partly filled, with Ni₂), which ranks 0.33 J/m² behind: contact potential −0.75 eV and work of separation 1.63 J/m², with a bare work function of 4.80 eV for Ni₃P and Bi–Ni nearest across (its joined cell's furthest atom, of Bi, moved 1.56 Å; less sure, for a rearranged joined cell)"], "bonding": "shortest distance across 2.65 Å (Bi–Ni, the film's atom first); contacts within 1.17 times their covalent radii and 0.7 Å of both atoms' shortest: Bi–Ni 29.9 per nm² at 2.65–3.16 Å, Bi–P 2.3 per nm² at 2.72 Å", "structure": {"cell_A": [[6.616, 0.0, 0.0], [0.704, 6.578, 0.0], [0.0, 0.0, 35.84]], "symbols": "Ni Ni Ni P P Ni Ni Ni P Ni Ni Ni Ni Ni Ni P Ni Ni Ni P P Ni Ni Ni P Ni Ni Ni Ni Ni Ni P Ni Ni Ni P P Ni Ni Ni P Ni Ni Ni Ni Ni Ni P Bi Bi Bi Bi Bi Bi Bi Bi Bi Bi Bi Bi Bi Bi Bi Bi", "substrate_atoms": 48, "positions_from_the_learned_potential_A": [[6.26, 0.71, 6.73], [2.31, 2.32, 6.89], [2.93, 6.47, 7.18], [4.15, 1.17, 7.02], [2.23, 4.45, 7.36], [6.82, 3.5, 7.59], [4.28, 3.44, 7.72], [5.3, 5.79, 7.91], [0.93, 1.4, 8.24], [0.97, 5.77, 8.62], [5.45, 1.6, 8.86], [3.06, 1.11, 9.17], [3.45, 5.11, 9.28], [1.82, 3.24, 9.42], [5.95, 4.05, 9.78], [4.02, 3.04, 9.91], [5.59, 6.32, 10.4], [0.8, 1.08, 10.44], [1.46, 5.24, 10.97], [3.42, 6.45, 10.99], [0.73, 3.21, 11.35], [5.36, 2.19, 11.42], [2.76, 2.1, 11.54], [3.95, 4.43, 11.66], [6.14, 0.15, 12.12], [6.16, 4.63, 12.52], [4.06, 0.32, 12.73], [2.34, 6.45, 12.97], [2.06, 3.87, 13.12], [0.41, 1.98, 13.23], [4.59, 2.8, 13.67], [2.65, 1.82, 13.77], [4.21, 5.08, 14.28], [6.72, 6.4, 14.34], [6.65, 3.97, 14.84], [2.04, 5.22, 14.81], [5.94, 1.95, 15.23], [3.96, 0.93, 15.3], [1.39, 0.87, 15.33], [2.54, 3.21, 15.52], [5.47, 5.47, 16.07], [4.79, 3.38, 16.5], [3.38, 5.65, 16.61], [0.94, 5.25, 16.73], [0.65, 2.61, 17.01], [5.57, 0.74, 17.17], [3.09, 1.52, 17.55], [1.17, 0.51, 17.56], [5.55, 2.46, 29.11], [6.2, 6.02, 29.07], [5.96, 5.79, 26.02], [5.87, 2.75, 26.04], [2.55, 5.72, 22.8], [6.18, 6.13, 22.64], [5.39, 6.2, 19.47], [5.55, 2.77, 19.03], [2.59, 5.75, 29.11], [2.54, 2.73, 29.07], [2.3, 2.5, 26.02], [2.92, 6.04, 26.04], [5.67, 2.56, 22.76], [2.67, 2.73, 22.76], [2.53, 3.92, 18.47], [2.03, 0.88, 20.18]], "relaxed_positions_A": [[6.26, 0.71, 6.73], [2.31, 2.32, 6.89], [2.93, 6.47, 7.18], [4.15, 1.17, 7.02], [2.23, 4.45, 7.36], [6.82, 3.5, 7.59], [4.28, 3.44, 7.72], [5.3, 5.79, 7.91], [0.93, 1.4, 8.24], [0.97, 5.77, 8.62], [5.45, 1.6, 8.86], [3.06, 1.11, 9.17], [3.45, 5.11, 9.28], [1.82, 3.24, 9.42], [5.95, 4.05, 9.78], [4.02, 3.04, 9.91], [5.59, 6.32, 10.4], [0.8, 1.08, 10.44], [1.46, 5.24, 10.97], [3.42, 6.45, 10.99], [0.73, 3.21, 11.35], [5.36, 2.19, 11.42], [2.76, 2.1, 11.54], [3.95, 4.43, 11.66], [6.14, 0.15, 12.12], [6.17, 4.62, 12.53], [4.05, 0.3, 12.74], [2.34, 6.44, 12.98], [2.07, 3.86, 13.13], [0.42, 1.98, 13.24], [4.58, 2.8, 13.68], [2.66, 1.8, 13.79], [4.2, 5.08, 14.29], [6.72, 6.4, 14.35], [6.64, 3.97, 14.83], [2.03, 5.2, 14.83], [5.95, 1.94, 15.23], [3.97, 0.92, 15.3], [1.4, 0.85, 15.35], [2.55, 3.21, 15.54], [5.47, 5.44, 16.08], [4.79, 3.33, 16.52], [3.38, 5.64, 16.63], [0.94, 5.21, 16.76], [0.64, 2.59, 17.01], [5.57, 0.72, 17.15], [3.07, 1.5, 17.51], [1.14, 0.48, 17.6], [5.53, 2.52, 29.16], [6.19, 6.09, 29.12], [5.94, 5.86, 26.06], [5.85, 2.81, 26.09], [2.55, 5.78, 22.87], [6.18, 6.17, 22.7], [5.31, 6.27, 19.42], [5.55, 2.73, 19.03], [2.58, 5.81, 29.16], [2.53, 2.8, 29.12], [2.28, 2.57, 26.06], [2.9, 6.1, 26.09], [5.62, 2.61, 22.85], [2.63, 2.78, 22.83], [2.51, 3.89, 18.5], [1.92, 0.92, 20.17]], "largest_force_eV_per_A": 0.03}, "notes_on_the_results": {"warnings": ["Bi has few states at its Fermi level, which its faces, strain or doping can therefore move, and it's calculated without spin–orbit coupling.", "The joined cell has rearranged, moving an atom of Bi in Bi by 1.6 Å, and another search could end elsewhere."]}, "run_times": ["structure search with the learned potential PET-MAD and D3 (64 atoms): 183 s on 16 vCPUs (AMD EPYC).", "r²SCAN+rVV10 relaxation of a slab in our DFT code, 7 runs (16 to 64 atoms): 25 to 212 s each on 16 vCPUs (AMD EPYC, Intel Xeon).", "r²SCAN+rVV10 single point of a slab in our DFT code, 3 runs (64 atoms): 170 to 303 s each on 60 vCPUs (AMD EPYC).", "r²SCAN+rVV10 single point of a slab in our DFT code, 4 runs (16 to 48 atoms): 46 to 267 s each on 16 vCPUs (AMD EPYC, Intel Xeon)."]}